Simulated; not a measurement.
{"film": "amorphous In–Ga–Zn oxide (In:Ga:Zn = 1:3:2)", "defect": "one added H", "method": "Plane-wave PAW DFT in our DFT code, at the one k-point (¼, ¼, ¼) and at the film's own fixed lattice. r²SCAN found the structures, with the middle of a smooth cutoff at 330 eV in the searches and then at 540 eV. HSE06, DD-PBE0 and HISS are single points at those structures, at 510 eV. DD-PBE0 has 1/ε∞ = 0.294 of exact exchange, by the film's calculated ε∞, and HISS is a double range-separated hybrid. An even number of electrons was relaxed without spin, and then tested for a lower magnetic state in r²SCAN, but in the hybrids only at saddles with a narrow gap. \"HSE06, relaxed\" is no single point, but has each structure converged again in HSE06. At each charge DFT relaxed starting structures about the site, and for a full shell that stayed there a learned potential proposed more. The lowest form at the site was taken, which needn't be the lowest in the cell. Where hops were searched, it then settled, step by step, into any lower minimum that it reaches with its electrons kept, either over less than 0.2 eV or, if that minimum is no hop away, by a way no higher than its lowest hop. Values are for the settled form unless they say otherwise. H was searched throughout one sphere, of radius 3.5 Å about an O, so its forms lie at different places. At +1 it's a hydroxyl. At −1 it was searched as H⁻ on metal, and separately as a hydroxyl beside two electrons that metals trap within 4.2 Å of the H, and a level takes the lower of those in each method unless it says otherwise. That second search mostly began by drawing two metals together as the O between them made way. It had no learned potential, hops or settling, so how fast its form arises is unknown, and charge 0 wasn't started from it. A formation energy has the Fermi level at the conduction edge, counts O from ½O₂ and H from ½H₂ at rest, and has Kumagai and Oba's correction for a charge's images. A level (q/q′) is the Fermi level at which those charges tie. Levels are counted from the same method's conduction edge in the perfect cell, with its atoms at rest, so a negative one is in the gap and a positive one in the band. A hop moves an O or H by over 1.5 Å to another site, or changes what an H is bonded to. It keeps any trapped electrons at every minimum and saddle on its way, and in r²SCAN has a barrier back of at least 0.15 eV. Its barrier is r²SCAN's highest saddle over the start, with no zero-point energy or correction for images. Where it has several, those within 0.1 eV of that one were tested too, and some lower ones, as where its prefactor is large. Its rate adds the waiting time over any of them that lengthens the wait by a quarter or more in some method. An untested one may still be the slowest. A rate is along that one way, and counts no time in any minimum but the start. A hop's end may fall further. A single hop may be undone, so these aren't the activation energies of diffusion. Rates are from harmonic transition-state theory with quantum modes and no thermal expansion, times Skodje and Truhlar's tunnelling factor for a parabolic barrier. A prefactor is one saddle's rate divided by exp(−barrier/kT), so it includes the zero-point energy, which the barrier leaves out. Every method's rate has r²SCAN's prefactor, in which any other mode within 15 cm⁻¹ of zero counts as 15. A site that has no such form, as one that traps nothing, has no value. A hop is a site's lowest of its sort in r²SCAN, even where the defect would sooner ionise. A site has no value where none of that sort was converged, and may have none where its search suggests a lower one, so those that have one needn't be typical. Nor has it one in a method in which the hop is shallow, with a filled level at its start or a counted saddle over the conduction edge or within 0.3 eV of it. Two sites of a cell that give the same values, as where they lead to one form, count once. Each quantity is over the sites that have it in all the methods shown, and a method that lacks over a fifth of its sites isn't shown. Sites are grouped by the metals about the vacant site, the hydroxyl's O or the hydride, and for a level about the O that was taken out.", "film's_making": "The film is modelled by 8 cubic, periodic and stoichiometric cells of 168 atoms, with no surface and no hydrogen of their own. A learned potential cooled each from a melt, at 10 K/ps from 1,900 to 700 K, at no pressure. r²SCAN relaxed the cells to zero pressure, though a cube keeps a shear stress of about 1 GPa, and aged them: it put a vacancy (neutral, and +2) or a proton at each O, or a hydride beside each metal atom, relaxed, undid that and relaxed again, and kept any form that was over 0.04 eV lower with no O–O or metal–metal bond. A wider search can still find lower ones. A sputtered or ALD film isn't made so, and its structure may differ.", "known_errors": {"levels": "At 34 sites r²SCAN's search was repeated with twice the effort and another seed. Of their 60 forms, 49 kept their energy within 0.05 eV. Seven came out lower, by up to 0.4 eV (about 30% of r²SCAN's gap), and four higher, by up to 0.75. Forms in five compositions were relaxed again in cells eight times as large, in r²SCAN at the lower cutoff and with no new search. Some bare vacancies then gave their electrons to the band, and fell by 0.4 to 1.5 eV (30% of r²SCAN's gap or more), so the small cell can hold forms that a film wouldn't. They were all three neutral ones whose filled level lay within 0.3 eV of the conduction edge, three of 13 from there to 0.7, and seven of nine at +1 within 0.6, but none of 13 deeper forms. With electrons kept at the defect, 39 levels moved by 0.05 eV (root mean square; 4% of that gap), and 81 formation energies by 0.06, but 20 others, in which more than five atoms move over 0.5 Å, by 0.18 (15%). At the same structures, 16 r²SCAN levels differed in VASP by 0.04 eV, and 40 formation energies by 0.07 (root mean squares; 3 and 5% of the gap). From each method's conduction edge, 29 levels lay on average 0.57 eV higher in r²SCAN than in the RPA with G₀W₀'s edge, and 0.40 higher in HSE06 (19 and 14% of G₀W₀'s gap). DD-PBE0's and HISS's differed from the RPA's by 2 and 5% of it (root mean squares), though their gaps are 17% wider. Those tests were made before the hydroxyl was searched at −1. With about twice the starts its energy stayed within 0.05 eV at 17 of 24 sites, fell at six, by up to 0.3 eV (about 25% of r²SCAN's gap), and rose at one, by 0.4. A site then also starts from the whole cell's other minima, which lowered about one in eight, by a median of 0.3 eV and up to 1.2. Others may be missed by as much. In cells eight times as large, 20 forms with two electrons trapped beside one H were relaxed again too. Five of the nine whose filled level lay over r²SCAN's conduction edge or within 0.3 eV of it gave them to the band, but none of 11 deeper ones. With their electrons kept, their levels moved by 0.05 eV (root mean square; 3% of r²SCAN's gap). With the hydroxyl, 13 r²SCAN levels differed in VASP by 0.02 eV (2% of the gap), and 11 lay on average 0.57 eV over the RPA's, HSE06's 0.36 over, DD-PBE0's 0.04 under and HISS's 0.06 over (19, 12, 1 and 2% of G₀W₀'s gap). The correction for images puts its whole charge at the H, which by a model of two point charges lowers its level by about 0.02 eV.", "hops": "At 34 sites r²SCAN's search was repeated with twice the effort and another seed. Of their 50 lowest barriers, 37 stayed within 0.05 eV. The rest moved by a median of 24%, and three several-fold, mostly as the defect began in another form. At the full cutoff and with opposite finite differences, 12 hops' r²SCAN prefactors moved by 0.08 of a decade (root mean square; 20%), but the harmonic approximation itself wasn't tested. Converged again in cells eight times as large, in r²SCAN at the lower cutoff, 61 barriers moved by 0.10 eV (root mean square; 12% of their mean), and most where the defect rearranges the film widely. Nine more had saddles whose filled level lay over r²SCAN's conduction edge or within 0.3 eV of it, and at least four of those ionised. Even with their electrons kept at the defect, the nine fell by 25% on average (17% in HSE06 at those structures), and two by over 75%. At the same structures, 31 r²SCAN barriers differed in VASP by 0.05 eV (root mean square; 6%). Against the RPA at the same structures, 36 barriers of defects with H were on average 12% lower in r²SCAN, and 7 to 8% in HSE06 and DD-PBE0, while HISS's scattered by 12%. For 24 of bare vacancies, the root mean square difference was 5% in HSE06 and DD-PBE0, 10% in r²SCAN and 14% in HISS. "}, "lab_check": {"levels": "We found no measured thermodynamic level or formation energy of this defect in an amorphous film, so those and their trends with composition are unchecked. r²SCAN and HSE06 make H a shallow donor in crystalline ZnO, In₂O₃ and β-Ga₂O₃, as H or muonium is observed to be, while DD-PBE0 and HISS put its (+1/−1) level 0.3 eV under β-Ga₂O₃'s conduction edge. In dense amorphous InGaZnO₄ each method makes the lowest H⁺ stabler than the lowest H⁻ up to the conduction edge, in all eight cells, and in HSE06 no neutral atom was stable at any of 58 sites, as measured carriers and muons imply. A hydroxyl beside two trapped electrons, which was searched after that check, is stabler than the cell's lowest H⁺ at the edge in one of them in DD-PBE0 and HISS, and in none in r²SCAN or HSE06. With no bar set, H⁻'s filled level there (at the 50 or so sites where it stood out from the valence band) was on average 27% shallower in HSE06 than a measured state that grows with H but may be OH's, and 3 to 6% deeper in HISS and DD-PBE0. Five of hydrogen's harmonic wavenumbers in crystalline ZnO and In₂O₃ were 5.3% from measured ones in r²SCAN (root mean square, with the stretches' anharmonicity taken out), which just misses our bar of 5%. HSE06's gap of amorphous InGaZnO₄ is 21% under measured ones, and DD-PBE0's and HISS's are 8 to 9% over.", "hops": "We found no measurement of single hops in a film, or of H⁻'s, so only H⁺'s long-range diffusion was tested. For H⁺ in crystalline In₂O₃, HSE06's diffusivity at 450 °C was 6 times the measured one, within our bar of 30 times, but its activation energy was 44% (0.21 eV) too high, which misses our bar of 25%. In amorphous InGaZnO₄, HSE06's diffusivity (a geometric mean of eight cells) was off from four measured ones by a factor of 12 (from the logarithms' root mean square), within the bar of 30, being about 12 times too low at 100 °C and 19 times too high at 400. Its activation energy was 54% (0.44 eV) over the slope through those four, which misses the bar of 25%, and the other methods' were 46 to 68% over. The search was widened after the first comparison, in which HSE06 had a factor of 14 and 61%. The four are from one study, by way of a later paper's figure, of films rich in H whose ratio we took to be 1:1:1, and don't lie on one line: deuterium's slope up to 200 °C is 0.89 eV, and H's from 300 °C is 1.29. In crystalline ZnO, where we set no bar as measured slopes disagree, HSE06's diffusivity at 300 °C was about 85 times two measured ones, which traps may lower. Models of films' anneals and transistors' drift that were built on like calculations have missed their tests against measurements."}, "density_g/cm³": 5.48, "sites": "32 in 8 cells, each chosen at random, apart from its cell's others", "of_which_are_in_a_lower_form_of_their_cell,_to_which_the_defect_led,_and_needn't_be_typical": 1, "mean_gap_eV": {"r²SCAN": 1.67, "HSE06": 2.83, "DD-PBE0": 3.97, "HISS": 3.76, "HSE06, relaxed": 2.89}, "sites_that_trap_no_further_electrons_in_r²SCAN,_which_alone_searched_them": 0, "other_sites_by_their_stable_charge_at_the_conduction_edge,_before_any_hop": {"r²SCAN": {"+1": 32}, "HSE06": {"+1": 32}, "DD-PBE0": {"−1": 21, "+1": 11}, "HISS": {"+1": 24, "−1": 8}, "HSE06, relaxed": {"+1": 31}}, "sites_whose_lowest_way_out_found_in_r²SCAN_is_to_ionise,_by_charge": {"−1": 1}, "the level (+1/−1) from the conduction edge, in eV": {"sites": 31, "mean": {"r²SCAN": 0.62, "HSE06": 0.4, "DD-PBE0": -0.06, "HISS": 0.1, "HSE06, relaxed": 0.36}, "standard_deviation": {"r²SCAN": 0.17, "HSE06": 0.18, "DD-PBE0": 0.19, "HISS": 0.19, "HSE06, relaxed": 0.19}, "least": {"r²SCAN": 0.32, "HSE06": 0.1, "DD-PBE0": -0.38, "HISS": -0.24, "HSE06, relaxed": 0.07}, "most": {"r²SCAN": 0.95, "HSE06": 0.76, "DD-PBE0": 0.31, "HISS": 0.49, "HSE06, relaxed": 0.73}, "note": "At 3 of those 31 sites it rests on a form that is shallow in r²SCAN, with a filled level over the conduction edge or within 0.3 eV of it, and half or more of such forms ionised in a larger cell."}, "the level (+1/−1) from the conduction edge once each charge has made the most downhill of its lowest few hops, if any, in eV": {"sites": 31, "mean": {"r²SCAN": 0.63, "HSE06": 0.41, "DD-PBE0": -0.05, "HISS": 0.11, "HSE06, relaxed": 0.38}, "standard_deviation": {"r²SCAN": 0.17, "HSE06": 0.17, "DD-PBE0": 0.18, "HISS": 0.17, "HSE06, relaxed": 0.18}, "least": {"r²SCAN": 0.34, "HSE06": 0.11, "DD-PBE0": -0.35, "HISS": -0.19, "HSE06, relaxed": 0.07}, "most": {"r²SCAN": 0.95, "HSE06": 0.76, "DD-PBE0": 0.31, "HISS": 0.45, "HSE06, relaxed": 0.73}, "note": "At 3 of those 31 sites it rests on a form that is shallow in r²SCAN, with a filled level over the conduction edge or within 0.3 eV of it, and half or more of such forms ionised in a larger cell."}, "the formation energy at charge +1, in eV": {"sites": 32, "mean": {"r²SCAN": -0.58, "HSE06": -0.35, "DD-PBE0": 0.12, "HISS": 0.01, "HSE06, relaxed": -0.32}, "standard_deviation": {"r²SCAN": 0.22, "HSE06": 0.24, "DD-PBE0": 0.25, "HISS": 0.27, "HSE06, relaxed": 0.24}, "least": {"r²SCAN": -1.07, "HSE06": -0.81, "DD-PBE0": -0.34, "HISS": -0.46, "HSE06, relaxed": -0.78}, "most": {"r²SCAN": -0.16, "HSE06": 0.13, "DD-PBE0": 0.61, "HISS": 0.54, "HSE06, relaxed": 0.16}, "HSE06's_mean_by_the_metals": {"Ga2": "-0.16 at 3 sites", "GaZn": "-0.35 at 5 sites", "GaZn2": "-0.28 at 3 sites", "InGa": "-0.52 at 4 sites", "InGaZn": "-0.17 at 4 sites", "InZn": "-0.53 at 3 sites", "InZn2": "-0.40 at 5 sites"}}, "the formation energy at charge −1, in eV": {"sites": 31, "mean": {"r²SCAN": 0.65, "HSE06": 0.45, "DD-PBE0": 0.0, "HISS": 0.21, "HSE06, relaxed": 0.41}, "standard_deviation": {"r²SCAN": 0.27, "HSE06": 0.3, "DD-PBE0": 0.31, "HISS": 0.31, "HSE06, relaxed": 0.3}, "least": {"r²SCAN": 0.22, "HSE06": -0.03, "DD-PBE0": -0.51, "HISS": -0.38, "HSE06, relaxed": -0.07}, "most": {"r²SCAN": 1.32, "HSE06": 1.17, "DD-PBE0": 0.7, "HISS": 0.87, "HSE06, relaxed": 1.15}, "note": "At 3 of those 31 sites it rests on a form that is shallow in r²SCAN, with a filled level over the conduction edge or within 0.3 eV of it, and half or more of such forms ionised in a larger cell."}, "the highest filled Kohn–Sham level with over 8% on H, where that is near or over the valence edge, at charge −1, from the conduction edge, in eV": {"sites": 24, "mean": {"HSE06": -2.29, "DD-PBE0": -3.38, "HISS": -3.11, "HSE06, relaxed": -2.32}, "standard_deviation": {"HSE06": 0.21, "DD-PBE0": 0.21, "HISS": 0.24, "HSE06, relaxed": 0.18}, "least": {"HSE06": -2.72, "DD-PBE0": -3.72, "HISS": -3.48, "HSE06, relaxed": -2.67}, "most": {"HSE06": -1.88, "DD-PBE0": -2.95, "HISS": -2.61, "HSE06, relaxed": -1.94}, "HSE06's_mean_by_the_metals": {"Ga": "-2.40 at 4 sites", "GaZn": "-2.31 at 4 sites", "InZn": "-2.33 at 7 sites", "Zn2": "-2.30 at 4 sites"}, "note": "It leaves out any site whose level is buried in the valence band in one of these methods, and so may be too shallow."}, "the trapped electrons' Kohn–Sham level, where it's the highest filled one, at charge −1, from the conduction edge, in eV": {"sites": 30, "mean": {"r²SCAN": -0.6, "HSE06": -1.26, "DD-PBE0": -2.25, "HISS": -1.81, "HSE06, relaxed": -1.34}, "standard_deviation": {"r²SCAN": 0.36, "HSE06": 0.44, "DD-PBE0": 0.48, "HISS": 0.54, "HSE06, relaxed": 0.41}, "least": {"r²SCAN": -1.35, "HSE06": -2.16, "DD-PBE0": -3.21, "HISS": -2.85, "HSE06, relaxed": -2.17}, "most": {"r²SCAN": 0.07, "HSE06": -0.36, "DD-PBE0": -1.25, "HISS": -0.66, "HSE06, relaxed": -0.62}, "note": "It leaves out any site whose level is buried in the valence band in one of these methods, and so may be too shallow. At 4 of those 30 sites it rests on a form that is shallow in r²SCAN, with a filled level over the conduction edge or within 0.3 eV of it, and half or more of such forms ionised in a larger cell."}, "the level (+1/−1) from the conduction edge with H⁻ alone at −1, in eV": {"sites": 31, "mean": {"r²SCAN": 0.8, "HSE06": 0.61, "DD-PBE0": 0.14, "HISS": 0.26, "HSE06, relaxed": 0.57}, "standard_deviation": {"r²SCAN": 0.12, "HSE06": 0.12, "DD-PBE0": 0.13, "HISS": 0.15, "HSE06, relaxed": 0.12}, "least": {"r²SCAN": 0.54, "HSE06": 0.32, "DD-PBE0": -0.17, "HISS": -0.05, "HSE06, relaxed": 0.29}, "most": {"r²SCAN": 1.04, "HSE06": 0.84, "DD-PBE0": 0.38, "HISS": 0.59, "HSE06, relaxed": 0.81}}, "the formation energy at charge −1 with H⁻ alone, in eV": {"sites": 30, "mean": {"r²SCAN": 1.03, "HSE06": 0.88, "DD-PBE0": 0.4, "HISS": 0.56, "HSE06, relaxed": 0.84}, "standard_deviation": {"r²SCAN": 0.22, "HSE06": 0.23, "DD-PBE0": 0.24, "HISS": 0.29, "HSE06, relaxed": 0.23}, "least": {"r²SCAN": 0.39, "HSE06": 0.31, "DD-PBE0": -0.14, "HISS": 0.01, "HSE06, relaxed": 0.29}, "most": {"r²SCAN": 1.44, "HSE06": 1.33, "DD-PBE0": 0.9, "HISS": 1.16, "HSE06, relaxed": 1.31}, "HSE06's_mean_by_the_metals": {"Ga": "0.77 at 6 sites", "GaZn": "0.88 at 5 sites", "InZn": "0.91 at 8 sites", "Zn2": "0.90 at 4 sites"}}, "the energy at charge −1 of the hydroxyl beside trapped electrons, over H⁻'s, in eV": {"sites": 30, "mean": {"r²SCAN": -0.37, "HSE06": -0.43, "DD-PBE0": -0.39, "HISS": -0.3, "HSE06, relaxed": -0.43}, "standard_deviation": {"r²SCAN": 0.32, "HSE06": 0.33, "DD-PBE0": 0.35, "HISS": 0.42, "HSE06, relaxed": 0.33}, "least": {"r²SCAN": -0.95, "HSE06": -1.16, "DD-PBE0": -1.17, "HISS": -1.22, "HSE06, relaxed": -1.17}, "most": {"r²SCAN": 0.26, "HSE06": 0.3, "DD-PBE0": 0.38, "HISS": 0.66, "HSE06, relaxed": 0.29}, "note": "At 4 of those 30 sites it rests on a form that is shallow in r²SCAN, with a filled level over the conduction edge or within 0.3 eV of it, and half or more of such forms ionised in a larger cell."}, "the barrier of the lowest hop found at charge +1 (the proton moves to another O), in eV": {"sites": 31, "mean": {"r²SCAN": 0.68, "HSE06": 0.7, "DD-PBE0": 0.72, "HISS": 0.76, "HSE06, relaxed": 0.7}, "standard_deviation": {"r²SCAN": 0.23, "HSE06": 0.24, "DD-PBE0": 0.24, "HISS": 0.26, "HSE06, relaxed": 0.24}, "least": {"r²SCAN": 0.27, "HSE06": 0.33, "DD-PBE0": 0.33, "HISS": 0.3, "HSE06, relaxed": 0.32}, "most": {"r²SCAN": 1.06, "HSE06": 1.14, "DD-PBE0": 1.21, "HISS": 1.37, "HSE06, relaxed": 1.14}, "HSE06's_mean_by_the_metals": {"Ga2": "0.62 at 3 sites", "GaZn": "0.60 at 5 sites", "GaZn2": "0.70 at 3 sites", "InGa": "0.84 at 4 sites", "InGaZn": "0.58 at 3 sites", "InZn": "0.83 at 3 sites", "InZn2": "0.72 at 5 sites"}}, "log10 of the rate per second of the lowest hop found at charge +1 (the proton moves to another O), at 100 °C": {"sites": 30, "mean": {"r²SCAN": 4.4, "HSE06": 4.2, "DD-PBE0": 4.0, "HISS": 3.6, "HSE06, relaxed": 4.1}, "standard_deviation": {"r²SCAN": 3.3, "HSE06": 3.4, "DD-PBE0": 3.3, "HISS": 3.4, "HSE06, relaxed": 3.4}}, "log10 of the rate per second of the lowest hop found at charge +1 (the proton moves to another O), at 250 °C": {"sites": 30, "mean": {"r²SCAN": 6.8, "HSE06": 6.6, "DD-PBE0": 6.5, "HISS": 6.2, "HSE06, relaxed": 6.6}, "standard_deviation": {"r²SCAN": 2.3, "HSE06": 2.4, "DD-PBE0": 2.4, "HISS": 2.4, "HSE06, relaxed": 2.4}}, "log10 of the rate per second of the lowest hop found at charge +1 (the proton moves to another O), at 400 °C": {"sites": 30, "mean": {"r²SCAN": 8.1, "HSE06": 8.0, "DD-PBE0": 7.9, "HISS": 7.6, "HSE06, relaxed": 7.9}, "standard_deviation": {"r²SCAN": 1.8, "HSE06": 1.9, "DD-PBE0": 1.8, "HISS": 1.9, "HSE06, relaxed": 1.8}}, "the barrier of the lowest hop found at charge −1 (from H on metal to a hydroxyl), in eV": {"sites": 19, "mean": {"HSE06": 1.04, "DD-PBE0": 1.09, "HISS": 1.2, "HSE06, relaxed": 1.05}, "standard_deviation": {"HSE06": 0.28, "DD-PBE0": 0.29, "HISS": 0.32, "HSE06, relaxed": 0.28}, "least": {"HSE06": 0.63, "DD-PBE0": 0.64, "HISS": 0.62, "HSE06, relaxed": 0.64}, "most": {"HSE06": 1.64, "DD-PBE0": 1.72, "HISS": 1.91, "HSE06, relaxed": 1.64}, "HSE06's_mean_by_the_metals": {"Ga": "1.17 at 3 sites", "GaZn": "1.21 at 3 sites", "InZn": "1.02 at 6 sites"}, "note": "In r²SCAN the defect would probably ionise first at 1 of them, and the hop is shallow at 7 of them, where a larger cell would probably lower its barrier."}, "log10 of the rate per second of the lowest hop found at charge −1 (from H on metal to a hydroxyl), at 100 °C": {"sites": 19, "mean": {"HSE06": -0.2, "DD-PBE0": -0.8, "HISS": -2.2, "HSE06, relaxed": -0.3}, "standard_deviation": {"HSE06": 3.9, "DD-PBE0": 3.9, "HISS": 4.3, "HSE06, relaxed": 3.8}}, "log10 of the rate per second of the lowest hop found at charge −1 (from H on metal to a hydroxyl), at 250 °C": {"sites": 19, "mean": {"HSE06": 3.6, "DD-PBE0": 3.1, "HISS": 2.1, "HSE06, relaxed": 3.5}, "standard_deviation": {"HSE06": 2.8, "DD-PBE0": 2.9, "HISS": 3.1, "HSE06, relaxed": 2.8}}, "log10 of the rate per second of the lowest hop found at charge −1 (from H on metal to a hydroxyl), at 400 °C": {"sites": 19, "mean": {"HSE06": 5.7, "DD-PBE0": 5.4, "HISS": 4.5, "HSE06, relaxed": 5.6}, "standard_deviation": {"HSE06": 2.2, "DD-PBE0": 2.2, "HISS": 2.5, "HSE06, relaxed": 2.2}}, "the barrier of the lowest hop found at charge −1 (H moves among the metals), in eV": {"sites": 29, "mean": {"r²SCAN": 0.7, "HSE06": 0.72, "DD-PBE0": 0.73, "HISS": 0.77, "HSE06, relaxed": 0.72}, "standard_deviation": {"r²SCAN": 0.25, "HSE06": 0.27, "DD-PBE0": 0.28, "HISS": 0.35, "HSE06, relaxed": 0.27}, "least": {"r²SCAN": 0.23, "HSE06": 0.17, "DD-PBE0": 0.16, "HISS": 0.13, "HSE06, relaxed": 0.18}, "most": {"r²SCAN": 1.28, "HSE06": 1.32, "DD-PBE0": 1.35, "HISS": 1.47, "HSE06, relaxed": 1.33}, "HSE06's_mean_by_the_metals": {"Ga": "0.84 at 5 sites", "GaZn": "0.71 at 5 sites", "InZn": "0.70 at 8 sites", "Zn2": "0.72 at 4 sites"}, "note": "In r²SCAN the defect would probably ionise first at 1 of them."}, "log10 of the rate per second of the lowest hop found at charge −1 (H moves among the metals), at 100 °C": {"sites": 29, "mean": {"r²SCAN": 3.4, "HSE06": 3.1, "DD-PBE0": 3.0, "HISS": 2.4, "HSE06, relaxed": 3.1}, "standard_deviation": {"r²SCAN": 3.4, "HSE06": 3.6, "DD-PBE0": 3.7, "HISS": 4.4, "HSE06, relaxed": 3.6}}, "log10 of the rate per second of the lowest hop found at charge −1 (H moves among the metals), at 250 °C": {"sites": 29, "mean": {"r²SCAN": 6.1, "HSE06": 5.9, "DD-PBE0": 5.8, "HISS": 5.3, "HSE06, relaxed": 5.8}, "standard_deviation": {"r²SCAN": 2.4, "HSE06": 2.6, "DD-PBE0": 2.7, "HISS": 3.2, "HSE06, relaxed": 2.6}}, "log10 of the rate per second of the lowest hop found at charge −1 (H moves among the metals), at 400 °C": {"sites": 29, "mean": {"r²SCAN": 7.5, "HSE06": 7.4, "DD-PBE0": 7.3, "HISS": 7.0, "HSE06, relaxed": 7.4}, "standard_deviation": {"r²SCAN": 1.9, "HSE06": 2.0, "DD-PBE0": 2.1, "HISS": 2.5, "HSE06, relaxed": 2.0}, "note": "At 1 of the 32 sites the hop is too fast for the theory in some method, and the mean takes its formula's rate all the same, up to kT/h."}}